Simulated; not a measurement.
{"formula": "BiSnSe", "space_group": "P3m1", "property": "effective masses", "method": {"name": "r²SCAN+rVV10 without spin–orbit coupling or phonons, as the bare bands' conductivity masses, averaged over each edge's carriers at 300 K", "program": "The DFT code and BoltzTraP2 26.3.1", "known_error": "In our tests on two lead chalcogenides, of whose gaps spin–orbit coupling takes much, masses without it were about four times the measured ones or more."}, "notes": ["A carrier's mass is the harmonic mean over directions.", "The distance to the next band is the least at one k-point, among the states within 0.1 eV of the edge.", "Coordinates of k are in the reciprocal axes of the conventional cell.", "The remaining notes are on the crystal's structure and ground state.", "Without spin–orbit coupling, the gap in r²SCAN+rVV10 of a compound of Pb, Bi or Po can be far wider than the real one, as it is in PbTe and Bi₂Te₃.", "With spin–orbit coupling a gap in r²SCAN+rVV10 is usually too narrow, so it needn't be nearer the real one than the gap without."], "caution": "Some of these results are doubtful; see the notes after them.", "values": {"electron_mass_mₑ": 0.16, "electron_masses_by_direction_mₑ": {"in the ab plane": 0.23, "along c": 0.1}, "electron_density_of_states_mass_mₑ": 0.55, "effective_density_of_conduction_states_at_300_K_per_cm3": 1e+19, "conduction_bottom_at": "L", "distance_to_the_next_conduction_band_eV": 0.89, "hole_mass_mₑ": 0.23, "hole_masses_by_direction_mₑ": {"in the ab plane": 0.17, "along c": 0.85}, "hole_density_of_states_mass_mₑ": 1.5, "effective_density_of_valence_states_at_300_K_per_cm3": 4.8e+19, "valence_top_at": "near k = (0.07, 0.01, 0.24)", "distance_to_the_next_valence_band_eV": 0.41}, "structure": {"cell": {"a": 4.313, "c": 11.232}, "sites": [["Bi", "1a", 0, 0, 0], ["Bi", "1b", "1/3", "2/3", 0.1532], ["Sn", "1a", 0, 0, 0.486], ["Sn", "1c", "2/3", "1/3", 0.7963], ["Se", "1b", "1/3", "2/3", 0.6747], ["Se", "1c", "2/3", "1/3", 0.3633]], "relaxed_in": "r²SCAN+rVV10", "starting_structure": "a calculated one from the Alexandria database"}, "ground_state": {"method": "r²SCAN+rVV10", "program": "dft", "energy_above_hull_meV_per_atom": 58, "magnetic_order": "none"}, "notes_on_the_results": {"notes": ["Spin–orbit coupling, which is left out, takes much of HSE06's gap, so the real masses may be far from these, and even several times lighter.", "With spin–orbit coupling HSE06 leaves little or no gap, so the real crystal may be a semimetal without these band edges.", "The remaining notes are on the crystal's structure and ground state.", "Spin–orbit coupling takes the ground state's density of states at the Fermi level from 0.00 to 0.05 per eV per atom."]}, "run_times": {"this_property": ["r²SCAN+rVV10 single point with band energies, 2 runs (6 atoms, 144 k-points): 7 s (bands at 1 k-point) and 13 s (bands at 50 k-points) on 4 vCPUs (AMD EPYC).", "r²SCAN+rVV10 single point with band energies, 5 runs (6 atoms, 144 k-points): from 9 s (bands at 209 k-points) to 16 s (bands at 320 k-points) on 16 vCPUs (AMD EPYC), summing to 64 s.", "BoltzTraP2, band interpolation and Boltzmann transport (6 atoms, 2 bands, 672 irreducible k-points): 39 s on 4 vCPUs (AMD EPYC).", "Together these used 21 vCPU-minutes."]}}